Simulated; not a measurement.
{"formula": "Ba3Ag9In2", "space_group": "Immm", "property": "Bader charges", "method": {"name": "r²SCAN, with Bader's analysis of the density", "program": "our DFT code", "known_error": "In our tests on over 100 crystals, our DFT code's and VASP's mean charges of an element differed by 0.01 e in the median, and by about 0.3 e at most, in perchlorates, where our DFT code's match a calculation with all the electrons."}, "notes": ["Sites are numbered by element in the order of the structure's list, and are given only where an element's atoms differ by 0.05 e or more.", "A Bader charge is not an oxidation state: in a salt it's usually smaller, and in an alloy it also counts how the atoms share the space.", "Our own script averages the atoms' charges, and gives any maximum of the density on a bond between two like atoms of a non-metal or metalloid to those atoms.", "Electrons between the atoms, as in an electride, count as an atom's unless the density has a maximum there."], "values": {"mean_charges_e": {"Ba": 1.25, "Ag": -0.44, "In": 0.1}, "charges_of_unlike_sites_e": {"Ba1": 1.3, "Ba2": 1.23, "Ag1": -0.34, "Ag2": -0.4, "Ag3": -0.5}, "mean_basin_volumes_Å3": {"Ba": 26.8, "Ag": 24.5, "In": 24.7}}, "structure": {"cell": {"a": 4.876, "b": 9.845, "c": 14.606}, "sites": [["Ba", "2a", 0, 0, 0], ["Ba", "4i", 0, 0, 0.2927], ["Ag", "2d", 0.5, 0, 0.5], ["Ag", "8l", 0, 0.2862, 0.1323], ["Ag", "8l", 0, 0.3535, 0.3361], ["In", "4h", 0, 0.1897, 0.5]], "relaxed_in": "r²SCAN", "starting_structure": "a calculated one from the Alexandria database"}, "ground_state": {"method": "r²SCAN", "program": "our DFT code", "energy_above_hull_meV_per_atom": 53, "magnetic_order": "none"}, "run_times": {"this_property": ["Our DFT code, r²SCAN single point with Bader charges (14 atoms, 288 k-points): 28 s on 16 vCPUs (Intel Xeon)."]}}